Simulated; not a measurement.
{"series": "Defects on Sb's site in AlSb, at a charge of 0, as scatterers of heat", "what_changes": "the guest", "about": "These values are gathered from the members' own records, and the series may have further members that aren't given here. A pair of members is compared in the methods that have both. The methods disagree on it if two put it in opposite orders, each by more than any stated margin, and it's otherwise too close to tell if one is within that margin. Signs are counted likewise. A percentage is null where the mean size is within the margin. Agreement between methods doesn't show that they're right.", "quantities": [{"quantity": "the thermal resistivity that 1e20 defects per cm³ add at 300 K, in m K/kW", "methods_and_checks": ["Each value is from VASP's force constants in that method, our T-matrix for one defect, and phono3py's Boltzmann equation, with our own sum over the three lowest branches. HSE06 and PBEsol take part of their force constants from r²SCAN, so the three aren't independent. Scattering by free carriers is left out, and for dopants that give them the measured added resistivity is typically four times r²SCAN's. For other impurities r²SCAN's is typically off by a factor of 1.6, either way. Both missed our pass mark of 1.5. Defects nearly always lower the conductivity, so the tally of signs says little here."]}, {"quantity": "the fall in the conductivity, as a mean over directions, at 300 K with 1e20 defects per cm³, in per cent", "methods_and_checks": ["Each value is from VASP's force constants in that method, our T-matrix for one defect, and phono3py's Boltzmann equation, with our own sum over the three lowest branches. HSE06 and PBEsol take part of their force constants from r²SCAN, so the three aren't independent. Scattering by free carriers is left out, and for dopants that give them the measured added resistivity is typically four times r²SCAN's. For other impurities r²SCAN's is typically off by a factor of 1.6, either way. Both missed our pass mark of 1.5. Defects nearly always lower the conductivity, so the tally of signs says little here."]}, {"quantity": "the guest's mean stiffness against being moved alone, as a change in per cent from that of the atom that it replaces", "methods_and_checks": ["Each value is from VASP's force constants in that method, our T-matrix for one defect, and phono3py's Boltzmann equation, with our own sum over the three lowest branches. HSE06 and PBEsol take part of their force constants from r²SCAN, so the three aren't independent. Scattering by free carriers is left out, and for dopants that give them the measured added resistivity is typically four times r²SCAN's. For other impurities r²SCAN's is typically off by a factor of 1.6, either way. Both missed our pass mark of 1.5."]}]}